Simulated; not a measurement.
{"formula": "RbZrS2F", "space_group": "P2_1/m", "property": "spin–orbit splittings at the band edges", "method": {"name": "r²SCAN with spin–orbit coupling", "program": "our DFT code", "known_error": "In our tests on 11 semiconductors with no atom heavier than tellurium, r²SCAN's split-off energies were typically 5% under the measured ones (in Carrier and Wei, arXiv:cond-mat/0403409), while its gaps are usually too narrow, and its spin splittings have had only one test against measurement (Sakano et al., arXiv:1205.3005)."}, "notes": ["The bands, and so the gap, were made self-consistent with spin–orbit coupling, with no atom moved.", "The crystal has an inversion, which with time reversal keeps every level twofold, so no band's spins are split.", "Coordinates of k are in the reciprocal axes of the conventional cell.", "The remaining notes are on the crystal's structure and ground state.", "The gap in r²SCAN+rVV10 is typically 20 to 30% too narrow, by our tests."], "structure": {"cell": {"a": 7.797, "b": 3.754, "c": 8.766, "beta": 108.17}, "sites": [["Rb", "2e", 0.1994, 0.25, 0.3003], ["Zr", "2e", 0.3321, 0.25, 0.823], ["S", "2e", 0.6525, 0.25, 0.3633], ["S", "2e", 0.6786, 0.25, 0.9688], ["F", "2e", 0.0629, 0.25, 0.7609]], "relaxed_in": "r²SCAN+rVV10", "starting_structure": "a calculated one from the Alexandria database"}, "values": {"r²SCAN_gap_without_the_coupling_eV": 2.08, "r²SCAN_gap_with_the_coupling_eV": 2.07, "valence_top_at": "Γ", "conduction_bottom_at": "zone-boundary point k = (0.5, 0, 0)", "valence_spin_splitting_meV": 0, "valence_spin_splitting_coefficient_α_eV_Å": 0, "conduction_spin_splitting_meV": 0, "conduction_spin_splitting_coefficient_α_eV_Å": 0}, "ground_state": {"method": "r²SCAN+rVV10", "program": "our DFT code", "energy_above_hull_meV_per_atom": 0, "magnetic_order": "none"}, "repeats": [{"of": "a study of the band edges with spin–orbit coupling", "report": ["VASP calculated the crystal again in r²SCAN with spin–orbit coupling, self-consistently and with no atom moved. VASP's levels were taken at the k-points of our DFT code's edges. The bands without the coupling are our DFT code's.", "Band gap with the coupling: 2.07 eV, indirect, from Γ to the zone-boundary point k = (0.5, 0, 0). At the valence edge's k-point the direct gap is only 13 meV wider. Here k is in the reciprocal axes of the conventional cell.", "Without the coupling, neither edge is a threefold level that lies clear of the other bands, so no split-off energy is given.", "The crystal has an inversion, which with time reversal keeps every level twofold, so no band's spins are split."]}], "notes_on_the_results": {"notes": ["Without the coupling, neither edge is a threefold level that lies clear of the other bands, so no split-off energy is given."]}, "run_times": {"this_property": ["Our DFT code, r²SCAN single point, 2 runs (10 atoms): 5 s (36 k-points) and 11 s (168 k-points) on 4 vCPUs (AMD EPYC).", "Our DFT code, r²SCAN single point with band energies (10 atoms, 36 k-points, bands at 102 k-points): 5 s on 16 vCPUs (AMD EPYC).", "Our DFT code, r²SCAN single point with band energies (10 atoms, 36 k-points, bands at 22 k-points): 7 s on 4 vCPUs (AMD EPYC).", "Our DFT code, r²SCAN+SOC single point with band energies (10 atoms, 36 k-points, with a search for the band edges over many further k-points): 9 s on 16 vCPUs (AMD EPYC).", "Together these used 5.3 vCPU-minutes."]}}